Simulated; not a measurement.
{"formula": "C4H8Cl3NO", "space_group": "Cc", "property": "band gap", "method": {"name": "HSE06, without phonons or spin–orbit coupling, but for the values that name the coupling", "program": "dft", "known_error": "In our tests on crystals of molecules or rare-gas atoms, HSE06's gap was 2 to 4.6 eV narrower than our G₀W₀'s and 3.8 narrower than one measured band gap, though 0.3 above one edge of absorption."}, "notes": ["Coordinates of k are in the reciprocal axes of the conventional cell."], "values": {"band_gap_eV": 5.25, "gap_type": "indirect", "valence_top_at": "Γ", "conduction_bottom_at": "zone-boundary point k = (0, 1, 0)", "least_direct_gap_eV": 5.38, "least_direct_gap_at": "zone-boundary point k = (0.5, 0.5, −0.5)", "band_gap_with_spin_orbit_eV": 5.25}, "structure": {"cell": {"a": 8.118, "b": 8.568, "c": 12.263, "beta": 108.33}, "sites": [["C", "4a", 0, 0.0053, 0], ["C", "4a", 0.0108, 0.3049, 0.2221], ["C", "4a", 0.0207, 0.413, 0.7086], ["C", "4a", 0.3712, 0.0371, 0.8325], ["H", "4a", 0.0627, 0.0974, 0.0601], ["H", "4a", 0.0817, 0.4431, 0.6442], ["H", "4a", 0.1106, 0.3441, 0.7766], ["H", "4a", 0.2496, 0.0231, 0.2885], ["H", "4a", 0.3429, 0.1513, 0.8615], ["H", "4a", 0.4421, 0.0321, 0.4075], ["H", "4a", 0.4041, 0.1565, 0.1699], ["H", "4a", 0.4588, 0.2919, 0.7604], ["O", "4a", 0.0945, 0.2816, 0.1551], ["N", "4a", 0.4738, 0.055, 0.7558], ["Cl", "4a", 0.1523, 0.1465, 0.5068], ["Cl", "4a", 0.324, 0.4348, 0.0423], ["Cl", "4a", 0.425, 0.4125, 0.3605]], "relaxed_in": "r²SCAN+rVV10", "starting_structure": "a measured one from the Crystallography Open Database"}, "ground_state": {"method": "r²SCAN+rVV10", "program": "dft", "energy_above_hull_meV_per_atom": 285, "band_gap_eV": 4.04, "magnetic_order": "none"}, "notes_on_the_results": {"notes": ["Spin–orbit coupling doesn't change the gap in r²SCAN on this structure, and so is taken not to change HSE06's.", "The remaining notes are on the crystal's structure and ground state.", "Its volume ends 8% smaller than in the measured structure from which it began. The calculation leaves out thermal and zero-point expansion."]}, "run_times": {"this_property": ["HSE06 single point with band energies (34 atoms, 18 k-points, bands at 4 k-points): 26 s on 16 vCPUs (Intel Xeon).", "r²SCAN single point (34 atoms, 24 k-points): 8 s on 4 vCPUs (AMD EPYC).", "r²SCAN single point (34 atoms, 120 k-points): 23 s on 16 vCPUs (Intel Xeon).", "r²SCAN single point with band energies, 3 runs (34 atoms, 24 k-points): from 10 s (bands at 78 k-points) to 19 s (bands at 42 k-points) on 16 vCPUs, summing to 40 s.", "r²SCAN+SOC single point with band energies (34 atoms, 24 k-points, with a search for the band edges over many further k-points): 74 s on 16 vCPUs (Intel Xeon).", "Together these used 44 vCPU-minutes.", "Of these, the runs added for a study of the band edges with spin–orbit coupling (methods run: r²SCAN, r²SCAN+SOC) used 37 vCPU-minutes.", "A calculation may also rest on runs that weren't added for it."]}}